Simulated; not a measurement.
{"formula": "Ca2RhSn6", "space_group": "Amm2", "property": "relaxed structure and formation energy", "method": {"name": "r²SCAN", "program": "dft", "known_error": "On alloys and other crystals with few anions or none in our tests, it missed measured formation enthalpies by 0.05 eV per atom and volumes by 1.5% on average. Its competing phases and elements may have used any of our builds. Put on one zero, their energies agreed within 0.13 meV per atom in nine of ten, but about one magnetic run in fifty ended in another state."}, "notes": ["A learned potential took the relaxation's first steps, and DFT finished it. No distortion of lower symmetry was looked for, except any that an order of spins or orbitals brings, so the crystal may be unstable against one.", "The values with spin–orbit coupling rest on a further run, with no atom moved. All the others leave it out.", "The hull is built from a list of measured and predicted phases of these elements, in the same method. Most of those were relaxed by a learned potential and then loosely by DFT, which in a few left the potential's cell as it was.", "In our tests the cohesive energies of 22 transition metals missed by 0.4 eV per atom on average, and a compound carries its elements' errors in proportion.", "The states at the Fermi level are averaged over about 0.1 eV.", "A label such as Ca1 counts that element's sites, in the structure's order.", "The formation energy is relative to fcc Ca, fcc Rh and grey Sn.", "Our list of phases has no other structure of this formula, so none was compared.", "r²SCAN puts grey tin, the reference for Sn, about 0.1 eV per atom too far below white tin, the metal (against the real difference in Mehl et al., arXiv:2010.07168). So a metal's formation energy can be about 0.1 eV too high for each Sn atom, as our fit to measured intermetallics also finds, with a wide scatter. That changes its energy above the hull only where elemental Sn is a competing phase."], "structure": {"cell": {"a": 4.488, "b": 4.403, "c": 24.456}, "sites": [["Ca", "2a", 0, 0, 0], ["Ca", "2a", 0, 0, 0.3355], ["Rh", "2b", 0.5, 0, 0.5543], ["Sn", "2a", 0, 0, 0.6112], ["Sn", "2a", 0, 0, 0.7293], ["Sn", "2b", 0.5, 0, 0.1127], ["Sn", "2b", 0.5, 0, 0.2313], ["Sn", "2b", 0.5, 0, 0.449], ["Sn", "2b", 0.5, 0, 0.8752]], "relaxed_in": "r²SCAN", "before_relaxation": {"source": "a calculated one from the Alexandria database", "space_group": "Amm2", "cell": {"a": 4.557, "b": 4.46, "c": 23.946}, "sites": [["Ca", "2a", 0, 0, 0], ["Ca", "2a", 0, 0, 0.3416], ["Rh", "2b", 0.5, 0, 0.5567], ["Sn", "2a", 0, 0, 0.6138], ["Sn", "2a", 0, 0, 0.7358], ["Sn", "2b", 0.5, 0, 0.1163], ["Sn", "2b", 0.5, 0, 0.239], ["Sn", "2b", 0.5, 0, 0.4485], ["Sn", "2b", 0.5, 0, 0.8704]]}}, "values": {"formation_energy_eV_per_atom": -0.419, "energy_above_hull_meV_per_atom": 84, "cohesive_energy_eV_per_atom": 3.66, "band_gap_eV": 0.0, "states_at_fermi_level_per_eV_per_atom": 0.51, "unenhanced_sommerfeld_coefficient_mJ_per_K2_per_mol_of_atoms": 1.21, "density_g_per_cm3": 6.15, "volume_Å3_per_atom": 26.85, "magnetic_order": "none", "formation_energy_with_spin_orbit_eV_per_atom": -0.419, "band_gap_with_spin_orbit_eV": 0.0, "states_at_fermi_level_with_spin_orbit_per_eV_per_atom": 0.51, "dimensions_of_bonding": 3, "is_polar": true, "nearest_neighbours_Å": {"Rh–Sn": 2.57, "Sn–Sn": 2.85, "Ca–Sn": 3.29}, "neighbours": {"Ca1": "10 Sn at 3.38 to 3.79 Å and 4 Rh at 3.41 Å", "Ca2": "10 Sn at 3.29 to 3.57 Å", "Rh": "5 Sn (1 at 2.57, 2 at 2.62 and 2 at 2.64 Å) and 4 Ca at 3.41 Å", "Sn1 and Sn3": "2 Rh at 2.62 to 2.64 Å, 5 Sn at 2.89 to 3.14 Å and 2 Ca at 3.50 to 3.55 Å", "Sn2 and Sn4": "5 Sn at 2.89 to 3.14 Å and 2 Ca at 3.39 to 3.40 Å", "Sn5": "1 Rh at 2.57 Å, 2 Sn at 2.85 Å and 6 Ca (4 at 3.38 and 2 at 3.57 Å)", "Sn6": "2 Sn at 2.85 Å (101° apart) and 6 Ca (4 at 3.29 and 2 at 3.79 Å)"}, "lowest_mixture_of_other_formulas": [{"formula": "Ca3Rh4Sn13", "space_group": "Pm-3n", "share_of_atoms": 0.556, "formation_energy_eV_per_atom": -0.494, "structure_is_from": "the Materials Project"}, {"formula": "CaSn2", "space_group": "R-3m", "share_of_atoms": 0.417, "formation_energy_eV_per_atom": -0.548, "structure_is_by_analogy": true}, {"formula": "Sn", "share_of_atoms": 0.028}], "energy_above_that_mixture_meV_per_atom": 84}, "notes_on_the_results": {"notes": ["No lower state came from starting with parallel or opposed spins."]}, "run_times": {"relaxation_and_ground_state": ["The learned potential PET-MAD, first guess at the structure, which DFT may not use (9 atoms): 12 s on 4 vCPUs (AMD EPYC).", "r²SCAN single point, 6 runs (9 atoms): from 23 s (160 k-points, light settings) to 53 s (432 k-points) on 4 vCPUs (Intel Xeon), summing to 3.8 min.", "r²SCAN single point, 4 runs (18 atoms, spin-polarised, light settings): from 12 s (80 k-points) to 23 s (120 k-points) on 16 vCPUs (AMD EPYC), summing to 64 s.", "r²SCAN relaxation, 2 runs (9 atoms): 28 s (144 k-points, 6 steps) and 49 s (432 k-points, 5 steps) on 16 vCPUs (Intel Xeon).", "r²SCAN single point with band energies (9 atoms, 243 k-points, bands at 177 k-points): 9 s on 16 vCPUs (AMD EPYC).", "r²SCAN single point with density of states (9 atoms, 100 k-points, 800-point k-mesh for the density of states): 10 s on 16 vCPUs (AMD EPYC).", "r²SCAN+SOC single point with density of states (9 atoms, 100 k-points, 800-point k-mesh for the density of states): 39 s on 16 vCPUs (AMD EPYC).", "Together these used 69 vCPU-minutes."]}}